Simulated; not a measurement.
{"formula": "Li2SrCaBi2", "space_group": "P-3m1", "property": "relaxed structure and formation energy", "method": {"name": "r²SCAN+rVV10", "program": "dft"}, "notes": ["A learned potential took the relaxation's first steps, and DFT finished it. No distortion of lower symmetry was looked for, except any that an order of spins or orbitals brings, so the crystal may be unstable against one.", "The values with spin–orbit coupling rest on a further run, with no atom moved. All the others leave it out. In our tests on four compounds of Pb, formation energies lay 0.12 eV per atom below measured enthalpies on average without the coupling, and 0.03 below with it.", "The hull is built from a list of measured and predicted phases of these elements, in the same method. Most of those were relaxed by a learned potential and then loosely by DFT, which in a few left the potential's cell as it was.", "Without spin–orbit coupling, which lowers free atoms of Tl, Pb, Bi and Po, the cohesive energy is too high.", "The formation energy is relative to bcc Li, fcc Sr (ferromagnetic in r²SCAN+rVV10, unlike the real metal; the moments lower that metal by about 8 meV per Sr atom), fcc Ca and rhombohedral Bi.", "Our list of phases has no other structure of this formula, so none was compared.", "Without spin–orbit coupling, the gap in r²SCAN+rVV10 of a compound of Pb, Bi or Po can be far wider than the real one, as it is in PbTe and Bi₂Te₃.", "With spin–orbit coupling a gap in r²SCAN+rVV10 is usually too narrow, so it needn't be nearer the real one than the gap without."], "caution": "Some of these results are doubtful; see the notes after them.", "structure": {"cell": {"a": 4.838, "c": 8.058}, "sites": [["Li", "2d", "1/3", "2/3", 0.3076], ["Sr", "1a", 0, 0, 0], ["Ca", "1b", 0, 0, 0.5], ["Bi", "2d", "1/3", "2/3", 0.7346]], "relaxed_in": "r²SCAN+rVV10", "before_relaxation": {"source": "a calculated one from the Alexandria database", "space_group": "P-3m1", "cell": {"a": 4.9, "c": 8.111}, "sites": [["Li", "2d", "1/3", "2/3", 0.309], ["Sr", "1a", 0, 0, 0], ["Ca", "1b", 0, 0, 0.5], ["Bi", "2d", "1/3", "2/3", 0.7345]]}}, "values": {"formation_energy_eV_per_atom": -0.977, "energy_above_hull_meV_per_atom": 12, "cohesive_energy_eV_per_atom": 3.06, "band_gap_eV": 0.63, "gap_is_direct": false, "least_direct_gap_eV": 1.19, "density_g_per_cm3": 5.69, "volume_Å3_per_atom": 27.23, "magnetic_order": "none", "formation_energy_with_spin_orbit_eV_per_atom": -0.952, "band_gap_with_spin_orbit_eV": 0.13, "least_direct_gap_with_spin_orbit_eV": 0.69, "dimensions_of_bonding": 3, "is_polar": false, "nearest_neighbours_Å": {"Li–Bi": 2.81, "Li–Ca": 3.19, "Sr–Bi": 3.52}, "neighbours": {"Li": "4 Bi (3 at 2.81 and 1 at 3.44 Å), 3 Ca at 3.19 Å and 3 Sr at 3.73 Å", "Sr": "6 Bi at 3.52 Å, 6 Li at 3.73 Å and 2 Ca at 4.03 Å", "Ca": "6 Li at 3.19 Å, 6 Bi at 3.37 Å and 2 Sr at 4.03 Å", "Bi": "4 Li (3 at 2.81 and 1 at 3.44 Å), 3 Ca at 3.37 Å and 3 Sr at 3.52 Å"}, "lowest_mixture_of_other_formulas": [{"formula": "LiCaBi", "space_group": "Pnma", "share_of_atoms": 0.5, "formation_energy_eV_per_atom": -0.968, "structure_is_from": "the Materials Project"}, {"formula": "LiSrBi", "space_group": "Pnma", "share_of_atoms": 0.5, "formation_energy_eV_per_atom": -1.011, "structure_is_from": "the Materials Project"}], "energy_above_that_mixture_meV_per_atom": 12}, "notes_on_the_results": {"notes": ["With a gap as narrow as this crystal's, r²SCAN+rVV10 can put the wrong valley lowest, as it does in Ge.", "No moments survive from a start with parallel spins.", "The band gap is indirect, from Γ to M. The least direct gap lies at Γ."], "on_the_method": {"known_error": "On compounds with a large volume per atom in our tests, it missed measured formation enthalpies by 0.06 eV per atom and volumes by 1.7% on average. Its competing phases and elements may have used any of our builds. Put on one zero, their energies agreed within 0.13 meV per atom in nine of ten, but about one magnetic run in fifty ended in another state."}}, "run_times": {"relaxation_and_ground_state": ["The learned potential PET-MAD, first guess at the structure, which DFT may not use (6 atoms): 15 s on 4 vCPUs (AMD EPYC).", "r²SCAN+rVV10 single point, 3 runs (6 atoms): from 5 s (75 k-points) to 11 s (288 k-points) on 4 vCPUs (Intel Xeon), summing to 22 s.", "r²SCAN+rVV10 relaxation (6 atoms, 144 k-points, 6 steps): 14 s on 4 vCPUs (Intel Xeon).", "r²SCAN+rVV10 single point with band energies, 2 runs (6 atoms, 196 k-points): 9 s (bands at 26 k-points) and 13 s (bands at 125 k-points) on 4 vCPUs (Intel Xeon).", "r²SCAN+rVV10+SOC single point with band energies (6 atoms, 75 k-points, bands at 10 k-points): 10 s on 4 vCPUs (Intel Xeon).", "r²SCAN+rVV10+SOC single point with band energies (6 atoms, 75 k-points, with a search for the band edges over many further k-points): 5 s on 16 vCPUs (Intel Xeon).", "Together these used 6.9 vCPU-minutes."]}}